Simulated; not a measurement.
{"formula": "PdAg6Au5", "space_group": "Immm", "property": "Bader charges", "method": {"name": "r²SCAN, with Bader's analysis of the density", "program": "our DFT code", "known_error": "In our tests on over 100 crystals, our DFT code's and VASP's mean charges of an element differed by 0.01 e in the median, and by about 0.3 e at most, in perchlorates, where our DFT code's match a calculation with all the electrons."}, "notes": ["A Bader charge is not an oxidation state: in a salt it's usually smaller, and in an alloy it also counts how the atoms share the space.", "Our own script averages the atoms' charges, and gives any maximum of the density on a bond between two like atoms of a non-metal or metalloid to those atoms.", "Electrons between the atoms, as in an electride, count as an atom's unless the density has a maximum there.", "The values leave out spin–orbit coupling."], "structure": {"cell": {"a": 4.061, "b": 8.308, "c": 12.166}, "sites": [["Pd", "2a", 0, 0, 0], ["Ag", "4h", 0, 0.2533, 0.5], ["Ag", "8l", 0, 0.2481, 0.1657], ["Au", "2d", 0.5, 0, 0.5], ["Au", "4i", 0, 0, 0.3333], ["Au", "4j", 0.5, 0, 0.1647]], "relaxed_in": "r²SCAN", "starting_structure": "a calculated one from the Alexandria database"}, "values": {"mean_charges_e": {"Pd": -0.1, "Ag": 0.2, "Au": -0.22}, "mean_basin_volumes_Å3": {"Pd": 16.6, "Ag": 15.7, "Au": 18.9}}, "ground_state": {"method": "r²SCAN", "program": "our DFT code", "energy_above_hull_meV_per_atom": 0, "magnetic_order": "none"}, "run_times": {"this_property": ["Our DFT code, r²SCAN single point with Bader charges (12 atoms, 432 k-points): 65 s on 4 vCPUs (AMD EPYC)."]}}